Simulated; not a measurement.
{"formula": "CsB5O8", "space_group": "Pnma", "property": "elastic stiffness", "method": {"name": "r²SCAN, from the stresses under strains of about 1% with the atoms relaxed, at 0 K", "program": "dft", "known_error": "In our tests of r²SCAN on semiconductors and insulators without moments, the bulk modulus was typically 6% from the measured one (167 crystals), and the shear modulus 4%, mostly too high (57)."}, "notes": ["The constants are the independent ones, in Voigt's notation, with x along a and y in the plane of a and b.", "The first three moduli are a polycrystal's, as Hill's means of Reuss's and Voigt's bounds, and they give the sound speeds and the Debye temperature. The hydrostatic bulk modulus is a single crystal's, in the limit of zero pressure. The minimum conductivity is Cahill's estimate of what vibrations alone would carry in the same solid fully disordered, at high temperature, and isn't the crystal's.", "An elastically stable crystal can still have unstable vibrations.", "The remaining notes are on the crystal's structure and ground state.", "A real form can lie above another if it is made at high pressure or temperature. DFT can also misrank two forms, as r²SCAN puts rutile above anatase, and hcp Co above bcc.", "The gap in r²SCAN is typically 20 to 30% too narrow, by our tests."], "caution": "Some of these results are doubtful; see the notes after them.", "structure": {"cell": {"a": 7.957, "b": 9.616, "c": 8.368}, "sites": [["Cs", "4c", 0.0445, 0.25, 0.2113], ["B", "4c", 0.4125, 0.25, 0.8846], ["B", "8d", 0.229, 0.1373, 0.6511], ["B", "8d", 0.2485, 0.529, 0.4157], ["O", "4c", 0.0988, 0.25, 0.6171], ["O", "4c", 0.3488, 0.25, 0.7154], ["O", "8d", 0.1402, 0.6272, 0.4702], ["O", "8d", 0.1824, 0.0364, 0.7657], ["O", "8d", 0.206, 0.5836, 0.0048]], "relaxed_in": "r²SCAN", "starting_structure": "a calculated one from the Materials Project"}, "values": {"bulk_modulus_GPa": 50.8, "shear_modulus_GPa": 39.3, "young_modulus_GPa": 93.7, "poisson_ratio": 0.19, "elastically_stable": true, "elastic_constants_GPa": {"C11": 42.4, "C12": 6.2, "C13": 1.6, "C22": 136, "C23": 117, "C33": 181, "C44": 99.5, "C55": 26.7, "C66": 35.0}, "density_g_per_cm3": 3.27, "hydrostatic_bulk_modulus_GPa": 33.8, "bulk_modulus_bounds_GPa": [33.8, 67.7], "shear_modulus_bounds_GPa": [30.7, 47.9], "universal_anisotropy_index": 3.8, "bulk_over_shear_modulus": 1.29, "young_moduli_along_x_y_z_GPa": [41.9, 59.7, 79.8], "linear_compressibilities_along_x_y_z_per_TPa": [22.9, 3.88, 2.81], "longitudinal_sound_speed_km_per_s": 5.62, "transverse_sound_speed_km_per_s": 3.47, "mean_sound_speed_km_per_s": 3.83, "debye_temperature_K": 506, "minimum_lattice_thermal_conductivity_W_per_m_K": 1.4}, "ground_state": {"method": "r²SCAN", "program": "dft", "energy_above_hull_meV_per_atom": 6, "magnetic_order": "none"}, "notes_on_the_results": {"notes": ["The crystal is so anisotropic that its polycrystal's moduli are only a rough guide.", "The remaining notes are on the crystal's structure and ground state.", "The crystal lies 6 meV per atom above another structure of this formula, one from the Materials Project in space group Pbca."]}, "run_times": {"this_property": ["r²SCAN relaxation in a fixed cell for the elastic constants, 7 runs (56 atoms, 36 k-points): from 17 s (3 steps) to 74 s (6 steps) on 16 vCPUs (Intel Xeon), summing to 5.5 min."]}}